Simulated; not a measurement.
{"formula": "CaMg6NiO8", "space_group": "P4/mmm", "property": "band gap", "method": {"name": "HSE06, without phonons or spin–orbit coupling", "program": "dft", "known_error": "In our tests on 44 magnetic insulators of 3d metals, HSE06 missed the measured gap, mostly an edge of absorption, by 0.7 eV on average, and was usually too wide."}, "notes": ["Excitations within a partly filled d shell can absorb light far below this gap.", "The remaining notes are on the crystal's structure and ground state.", "r²SCAN+U can choose the wrong magnetic order, or give one to a crystal that really has none."], "structure": {"cell": {"a": 4.313, "c": 8.536}, "sites": [["Ca", "1a", 0, 0, 0], ["Mg", "1b", 0, 0, 0.5], ["Mg", "1d", 0.5, 0.5, 0.5], ["Mg", "4i", 0, 0.5, 0.2549], ["Ni", "1c", 0.5, 0.5, 0], ["O", "2e", 0, 0.5, 0.5], ["O", "2f", 0, 0.5, 0], ["O", "2g", 0, 0, 0.2647], ["O", "2h", 0.5, 0.5, 0.2506]], "relaxed_in": "r²SCAN+U (U = 2.4 eV on Ni)", "starting_structure": "a calculated one from the Materials Project"}, "values": {"band_gap_eV": 4.91, "gap_type": null, "least_direct_gap_eV": null, "sizes_of_the_largest_moments_within_atomic_spheres_μB": {"Ni": 1.69}}, "ground_state": {"method": "r²SCAN+U", "program": "dft", "energy_above_hull_meV_per_atom": 78, "band_gap_eV": 3.61, "magnetic_order": "antiferromagnetic"}, "notes_on_the_results": {"notes": ["Whether the gap is direct is left open, since the calculated cell, of 32 atoms, is nearly 16 copies of a smaller one, whose bands it folds together."]}, "run_times": {"this_property": ["HSE06 single point with band energies (32 atoms, 3×3×3 k-mesh, bands at 4 k-points, spin-polarised): 47 s on 16 vCPUs (AMD EPYC)."]}}